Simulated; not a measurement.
{"material": "amorphous Si₁O₁.₇₁N₀.₁₉ on monolayer MoS₂", "family": "amorphous insulators on monolayer channels", "design": {"channel": "MoS2", "host": "Si", "guest": null, "share": 0.4, "nitrogen": 0.1}, "what": "one periodic stack of amorphous Si₁O₁.₇₁N₀.₁₉ and monolayer MoS₂, with two interfaces", "formula": "Mo12H8N8O80S24Si44", "method": "A stack is periodic, with one perfect trigonal prismatic sheet of 12 formula units between the two faces of a film of the insulator. The film was melted and quenched alone by the learned potential PET-MAD, with every mass set to 25 u, and four hydrogens on each face, which extra anions balance (two H₂O in an oxide). Restraints kept it within 21 Å, the anions apart, and each hydrogen on an anion near its face. That potential, with D3's dispersion, laid the sheet on the film and set the stack's height. Then r²SCAN+rVV10 relaxed its atoms for up to about eight steps at Γ, and r²SCAN at one other k-point lined up the sheet and the film's middle by the potentials at their atoms. The insulator's edges are medians over 6 cells of the glass alone, which PET-MAD quenched and r²SCAN relaxed. They are from PBE0 with 1/ε∞ of exact exchange, in one snapshot of PET-MAD's zero-point and 300 K vibrations. The sheet is cut from the 2H crystal, as r²SCAN+rVV10 relaxes that. Its edges are the free sheet's in HSE06, each moved as spin–orbit coupling moves r²SCAN's. The code is our DFT code, but for the crystal, the spin–orbit shifts and the glass's ε∞, which are VASP's.", "check_against_measurements": {"summary": "This method failed its check, against 20 barriers for holes by photoemission on MoS₂ and WS₂ of one or more layers. A change of insulator was 1.31 eV off (root mean square), where 0.5 was allowed and predicting no change gives 1.28. The values were 1.0 eV off, and the worst, one each of TiO₂ and ZnO, 2.5 eV. Three changes of channel on silica were 0.95 eV off, against 0.57. Six conduction edges by internal photoemission were from 0.4 eV too low to 1.4 eV too high. These figures are from before hydrogen was tethered to the anions in the melt. The channel's gap, which the barrier for electrons subtracts, is unchecked, as are the density, the permittivity and the bonds.", "properties": {}}, "caveats": ["The barriers rest on the dipoles of the film's faces, which the potential and the assumed amount of hydrogen set, and the standard errors leave that out. The potential feels no long-range field, and nothing keeps a film unpolarised. So a stack's barriers are for the film's middle, between faces whose own can differ by 2 eV. An insulator that is grown on a sheet may meet it quite differently, and its screening of the sheet's gap isn't included.", "A stack has a gap if r²SCAN gives it over 0.3 eV at its one k-point. The others are averaged in, and the mean is unsound if they are the majority.", "By our own rule, a cell is partly crystallised if its cations' strongest Bragg peak is over half a perfect crystal's. Glassy ones have 0.15 to 0.4 of it, and some lie between.", "The hybrid's gaps of these glasses can miss those of real films by about 2 eV either way. Silica's is 9.9 eV against a measured 8.9 (Afanas'ev and Stesmans, 2000).", "The quick quench leaves defects in some films, such as molecules of water, or silicon with under four anions."], "against_photoemission": "This very pair wasn't compared. In the check's SiO₂ on monolayer MoS₂, the insulator's conduction edge over the channel's valence edge is 1.41 eV above one group's measured value. In the check's SiO₂ on multilayer MoS₂, the insulator's conduction edge over the channel's valence edge is 0.97 eV above one group's measured value. Nitrogen moves the valence edge, and this design may miss by another amount.", "this_stack": {"electron_barrier_ev": 3.047, "hole_barrier_ev": 3.411, "r2scan_gap_at_one_k_point_ev": 0.026}, "mean_of_all_stacks": {"electron_barrier_ev": 3.28, "hole_barrier_ev": 3.178, "percent_with_a_gap": 87.5}, "partly_crystallised": false, "strongest_bragg_peak_of_the_cations": 0.249, "closest_pair_across_without_hydrogen": {"atoms": "S–O", "angstrom": 3.09}, "hydrogens_on_no_anion": 0, "oxygens_with_two_or_more_hydrogens": 1, "silicons_with_under_four_anions": 3, "quench_ps": 13.8, "structure_from_learned_potential": {"lattice_angstrom": [[11.0, 0.0, 0.0], [-5.5, 9.526, 0.0], [0.0, 0.0, 29.554]], "sites_fractional": [["Mo", 0.1654, 0.6677, 0.0564], ["S", 0.8322, 0.3337, 0.0036], ["S", 0.8317, 0.3339, 0.1088], ["Mo", 0.3318, 0.0006, 0.0565], ["S", 0.9991, 0.6676, 0.0036], ["S", 0.9986, 0.6683, 0.1085], ["Mo", 0.1641, 0.1663, 0.0569], ["S", 0.8321, 0.8346, 0.0036], ["S", 0.8324, 0.8342, 0.1088], ["Mo", 0.3317, 0.5011, 0.0568], ["S", 0.9986, 0.1674, 0.004], ["S", 0.998, 0.1674, 0.1093], ["Mo", 0.4987, 0.8345, 0.0565], ["S", 0.1654, 0.5009, 0.0041], ["S", 0.165, 0.5014, 0.109], ["Mo", 0.499, 0.3341, 0.0567], ["S", 0.1658, 0.0013, 0.0038], ["S", 0.165, 0.0001, 0.1091], ["Mo", 0.6663, 0.6679, 0.0562], ["S", 0.3308, 0.3338, 0.0051], ["S", 0.3316, 0.3337, 0.1094], ["Mo", 0.8323, 0.0004, 0.0565], ["S", 0.4985, 0.6674, 0.0039], ["S", 0.5003, 0.6686, 0.1086], ["Mo", 0.6654, 0.1672, 0.0563], ["S", 0.3323, 0.8343, 0.004], ["S", 0.3316, 0.8348, 0.109], ["Mo", 0.8319, 0.5005, 0.0561], ["S", 0.4984, 0.1673, 0.0038], ["S", 0.4986, 0.1673, 0.109], ["Mo", 0.9984, 0.8344, 0.0561], ["S", 0.6648, 0.5005, 0.0037], ["S", 0.6659, 0.5017, 0.109], ["Mo", 0.9984, 0.3339, 0.0565], ["S", 0.6657, 0.0002, 0.004], ["S", 0.6659, 0.0014, 0.1092], ["O", 0.7195, 0.7551, 0.6088], ["Si", 0.1971, 0.1506, 0.7841], ["O", 0.0309, 0.0839, 0.7726], ["O", 0.3029, 0.5834, 0.7896], ["O", 0.7233, 0.772, 0.6967], ["O", 0.3441, 0.9203, 0.3614], ["Si", 0.0713, 0.4913, 0.3395], ["O", 0.8188, 0.2609, 0.6547], ["Si", 0.451, 0.946, 0.5892], ["O", 0.2567, 0.8865, 0.6968], ["Si", 0.302, 0.1106, 0.5758], ["Si", 0.3419, 0.2545, 0.661], ["O", 0.2552, 0.0446, 0.7691], ["N", 0.1273, 0.0576, 0.5743], ["Si", 0.3423, 0.2523, 0.3125], ["O", 0.6916, 0.0798, 0.3782], ["O", 0.8417, 0.7311, 0.4306], ["N", 0.5721, 0.3631, 0.7627], ["O", 0.6163, 0.0847, 0.8121], ["O", 0.7126, 0.9669, 0.6515], ["Si", 0.4606, 0.4172, 0.7751], ["O", 0.0923, 0.3978, 0.219], ["O", 0.9464, 0.1626, 0.344], ["O", 0.626, 0.0898, 0.5941], ["Si", 0.5815, 0.9523, 0.5061], ["Si", 0.7038, 0.7033, 0.402], ["Si", 0.5208, 0.3457, 0.5335], ["O", 0.1613, 0.4153, 0.3471], ["O", 0.3698, 0.6265, 0.2741], ["O", 0.3794, 0.1732, 0.6982], ["O", 0.3271, 0.9817, 0.5881], ["O", 0.6321, 0.1195, 0.5038], ["O", 0.7672, 0.05, 0.7508], ["Si", 0.1773, 0.7986, 0.3677], ["O", 0.8573, 0.44, 0.7789], ["Si", 0.1773, 0.4796, 0.8229], ["O", 0.9921, 0.4419, 0.5891], ["O", 0.0546, 0.8811, 0.4921], ["O", 0.4785, 0.8023, 0.2082], ["O", 0.1062, 0.8095, 0.4131], ["O", 0.5367, 0.8343, 0.7812], ["O", 0.2803, 0.4667, 0.5935], ["O", 0.0392, 0.1093, 0.498], ["Si", 0.9397, 0.403, 0.8175], ["Si", 0.3566, 0.7497, 0.2462], ["O", 0.9368, 0.8168, 0.8695], ["Si", 0.6037, 0.0008, 0.7657], ["O", 0.5729, 0.564, 0.2784], ["Si", 0.3232, 0.3409, 0.8612], ["Si", 0.06, 0.5221, 0.2316], ["O", 0.4147, 0.5054, 0.2027], ["O", 0.9451, 0.9618, 0.6486], ["Si", 0.5415, 0.5585, 0.4813], ["Si", 0.7179, 0.7202, 0.7467], ["O", 0.7058, 0.8489, 0.3902], ["Si", 0.9771, 0.3442, 0.6314], ["O", 0.3833, 0.7168, 0.7103], ["Si", 0.6234, 0.5022, 0.319], ["O", 0.3907, 0.5223, 0.5045], ["O", 0.6692, 0.6801, 0.5104], ["O", 0.4988, 0.4485, 0.5677], ["O", 0.8723, 0.877, 0.549], ["O", 0.5595, 0.6064, 0.4291], ["Si", 0.4321, 0.6863, 0.7587], ["O", 0.0968, 0.255, 0.4187], ["O", 0.2267, 0.1873, 0.8376], ["O", 0.4429, 0.8848, 0.539], ["Si", 0.3447, 0.0346, 0.7265], ["O", 0.324, 0.3478, 0.2737], ["Si", 0.7362, 0.4696, 0.7656], ["O", 0.0438, 0.3518, 0.7947], ["O", 0.7925, 0.8438, 0.7827], ["Si", 0.1081, 0.2561, 0.3641], ["N", 0.1745, 0.2193, 0.6495], ["N", 0.2213, 0.8234, 0.8933], ["O", 0.8294, 0.2932, 0.8528], ["Si", 0.9704, 0.3359, 0.5422], ["O", 0.3966, 0.2217, 0.615], ["O", 0.1381, 0.8425, 0.3182], ["Si", 0.8161, 0.1902, 0.3467], ["O", 0.4318, 0.8651, 0.6369], ["O", 0.8379, 0.0721, 0.444], ["O", 0.0753, 0.5411, 0.8407], ["O", 0.8974, 0.3734, 0.3583], ["O", 0.298, 0.3078, 0.7598], ["O", 0.8366, 0.0584, 0.8352], ["O", 0.232, 0.4214, 0.8633], ["O", 0.6924, 0.9289, 0.5342], ["O", 0.4906, 0.3572, 0.3376], ["Si", 0.3915, 0.8609, 0.69], ["N", 0.0039, 0.4885, 0.2874], ["Si", 0.4172, 0.5124, 0.2571], ["O", 0.7377, 0.4595, 0.3008], ["O", 0.1433, 0.6365, 0.3659], ["Si", 0.0204, 0.9748, 0.528], ["Si", 0.8652, 0.0153, 0.7851], ["O", 0.5149, 0.7007, 0.5694], ["Si", 0.7766, 0.8592, 0.6498], ["O", 0.5342, 0.6046, 0.756], ["Si", 0.309, 0.9516, 0.309], ["O", 0.6714, 0.0733, 0.9006], ["O", 0.7014, 0.621, 0.3566], ["O", 0.1169, 0.4228, 0.663], ["Si", 0.6951, 0.9717, 0.4165], ["O", 0.7552, 0.2193, 0.2996], ["O", 0.5664, 0.9065, 0.4528], ["O", 0.3818, 0.1896, 0.5297], ["O", 0.3458, 0.1108, 0.2969], ["O", 0.796, 0.6289, 0.751], ["Si", 0.7363, 0.1225, 0.8511], ["O", 0.3903, 0.424, 0.6699], ["Si", 0.0039, 0.85, 0.4397], ["Si", 0.4177, 0.5379, 0.5599], ["O", 0.6513, 0.3303, 0.5521], ["Si", 0.9999, 0.11, 0.446], ["O", 0.5533, 0.4164, 0.4837], ["O", 0.9238, 0.5142, 0.2079], ["O", 0.0204, 0.9937, 0.4184], ["O", 0.2096, 0.2014, 0.3464], ["O", 0.3758, 0.8872, 0.2741], ["Si", 0.2442, 0.3989, 0.644], ["Si", 0.7656, 0.1129, 0.6262], ["N", 0.3227, 0.8387, 0.8822], ["Si", 0.7139, 0.2278, 0.5446], ["N", 0.4896, 0.0044, 0.7274], ["Si", 0.6934, 0.7855, 0.554], ["O", 0.4554, 0.4433, 0.8286], ["O", 0.1984, 0.6756, 0.2257], ["N", 0.9391, 0.1789, 0.6036], ["Si", 0.0439, 0.0975, 0.617], ["Si", 0.8335, 0.3914, 0.3029], ["O", 0.3898, 0.3283, 0.9074], ["H", 0.9314, 0.5537, 0.1781], ["H", 0.4583, 0.5937, 0.1864], ["H", 0.4881, 0.8706, 0.1859], ["H", 0.1429, 0.4048, 0.1915], ["H", 0.9924, 0.8109, 0.8937], ["H", 0.5951, 0.9797, 0.9057], ["H", 0.3361, 0.2553, 0.9291], ["H", 0.8909, 0.8632, 0.8828]]}, "structure_after_r2scan": {"lattice_angstrom": [[11.0, 0.0, 0.0], [-5.5, 9.526, 0.0], [0.0, 0.0, 29.554]], "sites_fractional": [["Mo", 0.0971, 0.6361, 0.0555], ["S", 0.7631, 0.3025, 0.0027], ["S", 0.7625, 0.3016, 0.1081], ["Mo", 0.2628, 0.9694, 0.0556], ["S", 0.9297, 0.6358, 0.003], ["S", 0.9297, 0.6355, 0.1079], ["Mo", 0.0945, 0.1341, 0.0558], ["S", 0.7633, 0.8025, 0.0028], ["S", 0.7627, 0.8021, 0.1082], ["Mo", 0.2629, 0.4699, 0.0555], ["S", 0.9292, 0.1351, 0.0028], ["S", 0.929, 0.1354, 0.1083], ["Mo", 0.4285, 0.8017, 0.0554], ["S", 0.0959, 0.469, 0.0029], ["S", 0.0958, 0.4687, 0.108], ["Mo", 0.4307, 0.3027, 0.0558], ["S", 0.0959, 0.9689, 0.0028], ["S", 0.0962, 0.9689, 0.1084], ["Mo", 0.5967, 0.6355, 0.0554], ["S", 0.2619, 0.3017, 0.004], ["S", 0.2624, 0.3022, 0.1082], ["Mo", 0.7635, 0.9687, 0.0556], ["S", 0.4297, 0.6355, 0.0027], ["S", 0.4299, 0.6363, 0.1075], ["Mo", 0.5961, 0.1366, 0.0553], ["S", 0.2625, 0.8027, 0.0029], ["S", 0.2631, 0.803, 0.1082], ["Mo", 0.7624, 0.468, 0.0555], ["S", 0.4293, 0.136, 0.0029], ["S", 0.4298, 0.1357, 0.1083], ["Mo", 0.9297, 0.8031, 0.0556], ["S", 0.5968, 0.469, 0.003], ["S", 0.597, 0.4692, 0.1083], ["Mo", 0.9289, 0.3016, 0.0554], ["S", 0.5959, 0.9683, 0.0031], ["S", 0.5956, 0.9692, 0.1078], ["O", 0.7273, 0.7739, 0.6096], ["Si", 0.2129, 0.1469, 0.7856], ["O", 0.0459, 0.0801, 0.7754], ["O", 0.3168, 0.5753, 0.7871], ["O", 0.7361, 0.7719, 0.6973], ["O", 0.36, 0.9292, 0.3611], ["Si", 0.0892, 0.501, 0.3403], ["O", 0.8358, 0.2786, 0.649], ["Si", 0.4722, 0.9546, 0.5909], ["O", 0.2717, 0.8835, 0.6977], ["Si", 0.3202, 0.1173, 0.5779], ["Si", 0.3559, 0.2568, 0.663], ["O", 0.2716, 0.042, 0.7697], ["N", 0.1442, 0.0618, 0.5764], ["Si", 0.3602, 0.2627, 0.3132], ["O", 0.7102, 0.0886, 0.3789], ["O", 0.86, 0.7411, 0.4318], ["N", 0.5873, 0.3609, 0.7616], ["O", 0.6246, 0.0764, 0.813], ["O", 0.7336, 0.9814, 0.659], ["Si", 0.4753, 0.4123, 0.7756], ["O", 0.114, 0.4049, 0.2214], ["O", 0.9653, 0.1741, 0.3448], ["O", 0.6361, 0.0814, 0.5996], ["Si", 0.6043, 0.9737, 0.5067], ["Si", 0.7216, 0.7115, 0.4034], ["Si", 0.5418, 0.3539, 0.5358], ["O", 0.18, 0.4265, 0.3488], ["O", 0.3852, 0.6353, 0.2734], ["O", 0.3935, 0.1701, 0.6984], ["O", 0.3473, 0.9909, 0.5916], ["O", 0.6642, 0.1419, 0.5007], ["O", 0.7831, 0.0458, 0.7537], ["Si", 0.1931, 0.8092, 0.368], ["O", 0.8754, 0.4375, 0.7724], ["Si", 0.1898, 0.4734, 0.8199], ["O", 0.0224, 0.4554, 0.585], ["O", 0.0719, 0.8902, 0.4936], ["O", 0.4899, 0.8079, 0.2072], ["O", 0.1229, 0.8198, 0.4136], ["O", 0.5504, 0.8287, 0.781], ["O", 0.3002, 0.468, 0.5944], ["O", 0.0583, 0.1195, 0.4999], ["Si", 0.9536, 0.3991, 0.812], ["Si", 0.3699, 0.7575, 0.2454], ["O", 0.9792, 0.9106, 0.8687], ["Si", 0.618, 0.996, 0.7664], ["O", 0.5899, 0.5752, 0.2799], ["Si", 0.3384, 0.3416, 0.8623], ["Si", 0.0758, 0.5264, 0.232], ["O", 0.4365, 0.5131, 0.2032], ["O", 0.9607, 0.9592, 0.6507], ["Si", 0.5607, 0.5641, 0.4825], ["Si", 0.7332, 0.7194, 0.7469], ["O", 0.7223, 0.8567, 0.3919], ["Si", 0.9933, 0.3457, 0.6253], ["O", 0.3993, 0.7141, 0.7096], ["Si", 0.6414, 0.5126, 0.3199], ["O", 0.4081, 0.522, 0.5051], ["O", 0.6862, 0.6908, 0.5106], ["O", 0.5236, 0.461, 0.5692], ["O", 0.8876, 0.8846, 0.5499], ["O", 0.5776, 0.6101, 0.4299], ["Si", 0.4477, 0.682, 0.7576], ["O", 0.1159, 0.2649, 0.4198], ["O", 0.2485, 0.1868, 0.8386], ["O", 0.4639, 0.9075, 0.5381], ["Si", 0.3606, 0.032, 0.7267], ["O", 0.3424, 0.3583, 0.2746], ["Si", 0.7517, 0.4661, 0.7616], ["O", 0.0575, 0.3453, 0.7912], ["O", 0.8069, 0.8386, 0.7842], ["Si", 0.1263, 0.2664, 0.3654], ["N", 0.1891, 0.2201, 0.6518], ["N", 0.2448, 0.8447, 0.8828], ["O", 0.8406, 0.2943, 0.8474], ["Si", 0.0126, 0.416, 0.5286], ["O", 0.4141, 0.2332, 0.6163], ["O", 0.1529, 0.853, 0.3187], ["Si", 0.8337, 0.1994, 0.3474], ["O", 0.4386, 0.8557, 0.6362], ["O", 0.8581, 0.083, 0.4444], ["O", 0.0879, 0.537, 0.8356], ["O", 0.9143, 0.3832, 0.3592], ["O", 0.3123, 0.3037, 0.7607], ["O", 0.8469, 0.0562, 0.8372], ["O", 0.2425, 0.4172, 0.8611], ["O", 0.7107, 0.9414, 0.5337], ["O", 0.5086, 0.3671, 0.3384], ["Si", 0.4059, 0.8576, 0.6891], ["N", 0.0214, 0.496, 0.2881], ["Si", 0.4353, 0.5224, 0.2573], ["O", 0.7552, 0.4688, 0.3016], ["O", 0.1588, 0.647, 0.3659], ["Si", 0.0374, 0.9836, 0.53], ["Si", 0.8802, 0.0101, 0.7884], ["O", 0.5265, 0.7088, 0.5673], ["Si", 0.7909, 0.8703, 0.6523], ["O", 0.55, 0.6015, 0.7562], ["Si", 0.3238, 0.9604, 0.3089], ["O", 0.6915, 0.0932, 0.9016], ["O", 0.7209, 0.6306, 0.3576], ["O", 0.1287, 0.4241, 0.6599], ["Si", 0.714, 0.9817, 0.4178], ["O", 0.7727, 0.2289, 0.3005], ["O", 0.5856, 0.921, 0.4537], ["O", 0.4011, 0.1987, 0.5319], ["O", 0.3626, 0.1206, 0.2975], ["O", 0.8106, 0.6271, 0.75], ["Si", 0.7486, 0.124, 0.8511], ["O", 0.402, 0.4257, 0.6725], ["Si", 0.0221, 0.8604, 0.4413], ["Si", 0.4356, 0.5436, 0.5605], ["O", 0.673, 0.339, 0.5535], ["Si", 0.0199, 0.121, 0.448], ["O", 0.5764, 0.4242, 0.4856], ["O", 0.9352, 0.5083, 0.2087], ["O", 0.0392, 0.0043, 0.4201], ["O", 0.2279, 0.2122, 0.3472], ["O", 0.3881, 0.894, 0.2738], ["Si", 0.2571, 0.3989, 0.6447], ["Si", 0.7801, 0.119, 0.6278], ["N", 0.3467, 0.8506, 0.8793], ["Si", 0.7669, 0.2802, 0.5303], ["N", 0.505, 0.0005, 0.7275], ["Si", 0.7078, 0.7977, 0.5539], ["O", 0.4722, 0.4395, 0.8291], ["O", 0.2106, 0.6819, 0.2259], ["N", 0.9521, 0.1744, 0.6082], ["Si", 0.0563, 0.0984, 0.6195], ["Si", 0.851, 0.4006, 0.3036], ["O", 0.3993, 0.3374, 0.9103], ["H", 0.9326, 0.5452, 0.1791], ["H", 0.4668, 0.5973, 0.1854], ["H", 0.5101, 0.881, 0.1854], ["H", 0.1478, 0.3988, 0.1919], ["H", 0.053, 0.8985, 0.8816], ["H", 0.6481, 0.006, 0.918], ["H", 0.3463, 0.3195, 0.9383], ["H", 0.9495, 0.9471, 0.8932]]}, "definitions": "The barrier for holes is the channel's valence edge less the insulator's, and that for electrons is the insulator's conduction edge less the channel's. By our own rule, the glass's valence edge passes over one filled level for every 20 anions, which in oxides usually puts it 0.2 to 0.7 eV under the highest, and with nitrogen can put it further. Its conduction edge passes over up to as many empty levels that are spread over fewer than ten atoms.", "run_times": ["r²SCAN and HSE06 on the channel in our DFT code, 2 runs (3 to 12 atoms): 8 to 30 s each on 16 vCPUs (AMD EPYC, Intel Xeon).", "melt, quench and vibrations of the glass with PET-MAD, 6 runs (119 atoms): 1,652 to 2,579 s each on 4 vCPUs (AMD EPYC).", "r²SCAN relaxation of the glass in our DFT code, 6 runs (119 atoms): 101 to 241 s each on 16 vCPUs (AMD EPYC, Intel Xeon).", "levels of the glass in our DFT code, once with HSE06 and twice with dielectric-dependent PBE0, 6 runs (119 atoms): 208 to 285 s each on 16 vCPUs (AMD EPYC).", "melt and quench of the film with PET-MAD, 16 runs (140 atoms): 854 to 2,602 s each on 4 vCPUs (AMD EPYC, Intel Xeon).", "relaxation of the sheet on the film with PET-MAD and D3, 16 runs (176 atoms): 262 to 558 s each on 4 vCPUs (Intel Xeon).", "r²SCAN+rVV10 relaxation of the stack in our DFT code, 16 runs (176 atoms): 67 to 221 s each on 16 vCPUs (AMD EPYC, Intel Xeon)."]}